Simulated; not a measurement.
{"what": "The passage of one V atom through monolayer 1T-PtSe₂ with two Se vacancies, one in each face and as close as they can be.", "series": ["Metals through monolayer 1T-PtSe₂ with two Se vacancies, one in each face and as close as they can be (the metal changes)", "V through openings in monolayer 1T-PtSe₂ (the opening changes)", "V through sheets with two chalcogen vacancies, one in each face and as close as they can be (the sheet changes)"], "method": "Plane-wave PAW DFT in our DFT code, with a smooth cutoff about 570 eV, Gaussian smearing of 0.01 eV, a dipole correction and a search for lower electronic states at each minimum and top. Structures, and every value that names no other method, are from r²SCAN+rVV10 on Γ alone, at its own lattice constant. The values of HSE06+rVV10, rev-vdW-DF2, RPBE are single points at those structures, and not their own minima or saddles. HSE06's rVV10 has our DFT code's own fitted damping. RPBE has no dispersion. Each value under energies includes the change that r²SCAN+rVV10 gave on a Γ-centred 3×3 k-mesh. The periodic cell is neutral, with one guest, and the sheet free-standing, with no substrate, metal film or field. Energies are static, with no zero-point or thermal terms, and with collinear spin and no spin–orbit coupling.", "search": "The learned potential PET-MAD-S 1.6 proposed the structures: it dropped the atom on up to ten spots of each face (or of one, where they're alike) and put it at 16 random places in the sheet, all within 3.4 Å of the defect's middle, and relaxed 14 ways through, of which 3 had their minima relaxed in DFT. The minima and tops given here were then relaxed in r²SCAN+rVV10, with every atom free and the cell fixed, the tops by a climbing elastic band. The atom was also dropped into the widest channel, and straight over the potential's best landing, in r²SCAN+rVV10 itself. The path is the lowest over all those hops, which may be joined through copies by symmetry. Hops that looked far lower than the highest weren't climbed. No path was tried on which the atom stays behind in place of one of the sheet's, so a lower route may exist.", "lab_check": "The barriers are unchecked, as we found no measured one for a metal's passage through a known opening. Against related measurements, mostly on supported sheets or bulk crystals, r²SCAN+rVV10 missed two of our marks. Taking a top under the free atom's energy plus 0.3 eV as passable, it gave 4 of 5 reported outcomes (3 of them inferred with DFT's help), but not the only one that was blocked, Au at bilayer silica. For K on graphene it gave a binding 46% (0.46 eV) stronger, and a height just over 7% lower, than those on graphite, against marks of 25% and 7%. It met our marks on 6 bond lengths in graphene's holes (1.2% off on average; 4 are EXAFS fits of N-doped carbon powders) and on adatoms' sites and magnetism (5 of 6 right, but not Co's site).", "known_errors": "The search can miss a lower path or minimum. A second one, with other random starts and twice the effort, moved 5 of 58 random cases' barriers by over 0.1 eV: one down by 0.4 eV (53%), and four up by 8 to 14%. Another learned potential led DFT to a barrier over 0.1 eV lower in 2 of 27 (by 4 to 5%), and to such a deeper minimum in 1 of 28 (by 7% of its binding). Cells about twice as large moved 10 barriers by 0.05 eV on average (1.5% of their mean, but 45% of the smallest), and their binding energies by up to 7%, though the cases that depend most on the k-mesh weren't among them. In 4 cases VASP, on the same structures, differed by up to 0.02 eV in the barrier (at most 8%) and up to 0.13 eV in the binding energy (29% of that one).", "definitions": "A minimum counts if the guest has pulled none of the sheet's atoms from its place and lies within 4.2 Å of the defect's axis, or else only where no other was found. A landing is the lowest such one that an atom dropped from that side relaxed into, which can lie within the sheet, or at which the proposed paths stopped at over 1.8 Å from the middle on that side, if the way from there has the same top. A barrier is the path's top over that landing, so it leaves out the energy to get away again afterwards. The binding energy is the free atom's and the empty sheet's, less that of the deepest minimum that counts, which needn't lie on the path. A height is over the sheet's middle plane, as that lies about the atom. The solid metal is bcc V.", "doubts": ["Some of these results are doubtful; see the notes after them."], "empty_sheet": {"cell": "Pt16Se30", "unstrained_lattice_constant_A": 3.684, "faces_are_alike": true, "widest_straight_channel_radius_to_the_nuclei_A": 2.01, "cell_moment_muB": {"r²SCAN+rVV10": 0.0, "HSE06+rVV10": 0.0, "rev-vdW-DF2": 0.0, "RPBE": 0.0}, "highest_filled_and_lowest_empty_level_from_the_upper_vacuum_eV": {"r²SCAN+rVV10": [-5.62, -4.86], "HSE06+rVV10": [-5.77, -4.76]}, "about": "This is the lowest form that was found from starts near the plain cut. One whose atoms have hopped to other sites could be lower.", "largest_move_as_the_opening_relaxed_A": 0.13}, "free_atom_moment_muB": {"r²SCAN+rVV10": 5.0, "HSE06+rVV10": 5.0, "rev-vdW-DF2": 5.0, "RPBE": 5.0}, "outcome": "A trap lies on the path, out of which the atom has to climb about 1.8 eV in r²SCAN+rVV10, more than the barrier from above. In r²SCAN+rVV10 the opening holds the atom 2.3 eV more tightly than the perfect sheet does, so getting away costs more than passing.", "energies": {"barrier_from_above_eV": {"r²SCAN+rVV10": 0.58, "HSE06+rVV10": 0.53, "rev-vdW-DF2": 0.49, "RPBE": 0.41}, "binding_energy_eV": {"r²SCAN+rVV10": 5.27, "HSE06+rVV10": 4.8, "rev-vdW-DF2": 5.32, "RPBE": 4.46}, "top_over_the_free_atom_eV": {"r²SCAN+rVV10": -4.69, "HSE06+rVV10": -4.27, "rev-vdW-DF2": -4.82, "RPBE": -4.04}, "deepest_minimum_over_the_solid_metal_eV": {"r²SCAN+rVV10": -0.36}, "top_over_the_solid_metal_eV": {"r²SCAN+rVV10": 0.22}, "deepest_minimum_over_an_adatom_on_the_perfect_sheet_eV": {"r²SCAN+rVV10": -2.33, "HSE06+rVV10": -2.1, "rev-vdW-DF2": -2.24, "RPBE": -1.98}, "top_over_an_adatom_on_the_perfect_sheet_eV": {"r²SCAN+rVV10": -1.75, "HSE06+rVV10": -1.57, "rev-vdW-DF2": -1.75, "RPBE": -1.57}}, "agreement": {"barrier_from_above": "The 4 functionals span 0.17 eV (29% of r²SCAN+rVV10's value), and agree on the sign.", "binding_energy": "The 4 functionals span 0.86 eV (16% of r²SCAN+rVV10's value), and agree on the sign.", "top_over_the_free_atom": "The 4 functionals span 0.78 eV (17% of r²SCAN+rVV10's value), and agree on the sign."}, "landing_from_above": {"height_A": 1.08, "nearest_neighbours_A": {"Pt": [2.36, 2.36, 2.39]}, "guest_hirshfeld_moment_muB": 1.48, "guest_bader_charge_e": 1.24, "largest_move_of_a_sheet_atom_A": 0.22, "cell_moment_muB": {"r²SCAN+rVV10": 1.0, "HSE06+rVV10": 1.0, "rev-vdW-DF2": 1.0, "RPBE": 1.0}, "highest_filled_and_lowest_empty_level_from_the_upper_vacuum_eV": {"r²SCAN+rVV10": [-5.47, -4.62], "HSE06+rVV10": [-5.69, -4.51]}}, "top_of_the_path": {"height_A": 1.04, "nearest_neighbours_A": {"Pt": [2.37, 2.39, 2.52], "Se": [2.74]}, "guest_hirshfeld_moment_muB": 1.69, "guest_bader_charge_e": 1.31, "sheet_bonds_opened": ["Pt–Se from 2.51 to 3.47 Å"], "largest_move_of_a_sheet_atom_A": 0.77, "cell_moment_muB": {"r²SCAN+rVV10": 1.0, "HSE06+rVV10": 1.0, "rev-vdW-DF2": 1.0, "RPBE": 1.0}, "highest_filled_and_lowest_empty_level_from_the_upper_vacuum_eV": {"r²SCAN+rVV10": [-5.34, -4.95], "HSE06+rVV10": [-5.69, -4.95]}, "energy_of_bending_the_sheet_alone_eV": 1.66}, "lower_minimum_with_an_atom_of_the_sheet_out_of_its_place": {"under_the_deepest_that_counts_eV": 1.01, "height_A": -0.02, "from_the_axis_A": 2.35, "nearest_neighbours_A": {"Se": [2.34, 2.45, 2.48, 2.51], "Pt": [2.39]}, "sheet_bonds_opened": ["Pt–Se from 2.51 to 3.65 Å", "Pt–Se from 2.51 to 4.76 Å", "Pt–Se from 2.47 to 3.27 Å", "Pt–Se from 2.47 to 3.22 Å"], "sheet_bonds_made": ["Pt–Pt from 3.42 to 2.59 Å", "Pt–Pt from 3.58 to 2.57 Å"]}, "path": {"about": "From above to below, in r²SCAN+rVV10, without the finer mesh. Energies count from the landing from above, and the images' include the smearing's entropy.", "steps": [{"minimum_eV": 0.0, "height_A": 1.08, "nearest_neighbours_A": {"Pt": [2.36, 2.36, 2.39]}}, {"hop": "climbed", "top_eV": 0.84, "images_height_A": [1.08, 1.09, 1.04, 1.1, 0.68, 0.44, 0.13], "images_eV": [0.0, 0.32, 0.84, 0.42, 0.46, -0.01, -0.97], "images_cell_moment_muB": [1.0, 1.0, 1.0, 3.0, 1.0, 1.0, 1.0]}, {"minimum_eV": -0.97, "height_A": 0.13, "nearest_neighbours_A": {"Pt": [2.34], "Se": [2.4, 2.43, 2.47, 2.57]}}, {"hop": "climbed", "top_eV": -0.61, "images_height_A": [0.13, 0.16, 0.12, 0.04, -0.02, -0.09, -0.13, -0.17, -0.18], "images_eV": [-0.97, -0.93, -0.77, -0.61, -0.67, -0.8, -0.88, -0.95, -0.96], "images_cell_moment_muB": [1.0, 1.0, 1.0, 1.0, 1.0, 1.0, 1.0, 1.0, 1.0]}, {"minimum_eV": -0.96, "height_A": -0.18, "nearest_neighbours_A": {"Pt": [2.27, 3.04, 3.08], "Se": [2.35, 2.38, 2.39]}}, {"hop": "not climbed, as it looked far lower than the highest"}, {"minimum_eV": -1.01, "height_A": -0.02, "nearest_neighbours_A": {"Se": [2.34, 2.45, 2.48, 2.51], "Pt": [2.39]}}, {"hop": "climbed", "top_eV": -0.97, "images_height_A": [-0.02, -0.05, -0.07, -0.09, -0.13, -0.13], "images_eV": [-1.01, -1.0, -0.98, -0.97, -0.97, -0.97], "images_cell_moment_muB": [1.0, 1.0, 1.0, 1.0, 1.0, 1.0]}, {"minimum_eV": -0.97, "height_A": -0.13, "nearest_neighbours_A": {"Pt": [2.34], "Se": [2.4, 2.43, 2.47, 2.57]}}, {"hop": "a copy of another by symmetry", "top_eV": 0.84, "images_height_A": [-0.13, -0.44, -0.68, -1.1, -1.04, -1.09, -1.08], "images_eV": [-0.97, -0.01, 0.46, 0.42, 0.84, 0.32, 0.0], "images_cell_moment_muB": [1.0, 1.0, 1.0, 3.0, 1.0, 1.0, 1.0]}, {"minimum_eV": 0.0, "height_A": -1.08, "nearest_neighbours_A": {"Pt": [2.36, 2.36, 2.39]}}], "crosses_this_far_from_the_axis_A": 2.4}, "structures": {"about": "Cartesian positions in Å, from r²SCAN+rVV10, of the guest and of 24 of the sheet's atoms about its way.", "cell": [[14.737, 0.0, 0.0], [-7.368, 12.763, 0.0], [0.0, 0.0, 17.0]], "empty": ["Pt -0.85 1.48 0.00", "Se -0.89 3.64 1.27", "Se -2.71 2.59 -1.27", "Pt 2.74 -4.75 0.00", "Pt 0.85 -1.48 0.00", "Se 2.71 -2.59 1.27", "Se 0.89 -3.64 -1.27", "Pt 2.72 1.57 -0.09", "Se 4.52 0.53 1.29", "Se 2.66 -0.51 -1.37", "Pt 0.90 4.73 -0.05", "Se 2.72 3.66 1.29", "Se 0.89 2.56 -1.37", "Pt 4.55 -1.58 -0.05", "Se 4.58 -3.72 -1.37", "Se 6.44 -0.52 -1.33", "Se 4.64 2.68 -1.32", "Pt -4.55 1.58 0.05", "Se -2.66 0.51 1.37", "Se -4.52 -0.53 -1.29", "Pt -0.90 -4.73 0.05", "Pt -2.72 -1.57 0.09", "Se -0.89 -2.56 1.37", "Se -2.72 -3.66 -1.29"], "landing_from_above": ["V 0.95 0.55 1.07", "Pt -0.93 1.54 0.04", "Se -0.91 3.71 1.30", "Se -2.87 2.69 -1.38", "Pt 2.75 -4.78 0.00", "Pt 0.87 -1.57 0.04", "Se 2.76 -2.65 1.30", "Se 0.89 -3.83 -1.38", "Pt 2.77 1.60 -0.06", "Se 4.56 0.53 1.30", "Se 2.67 -0.53 -1.34", "Pt 0.91 4.76 -0.04", "Se 2.74 3.69 1.30", "Se 0.87 2.58 -1.34", "Pt 4.57 -1.59 -0.04", "Se 4.59 -3.72 -1.36", "Se 6.45 -0.53 -1.32", "Se 4.76 2.75 -1.42", "Pt -4.59 1.59 0.05", "Se -2.72 0.53 1.38", "Se -4.53 -0.52 -1.29", "Pt -0.92 -4.77 0.05", "Pt -2.73 -1.57 0.09", "Se -0.91 -2.62 1.38", "Se -2.72 -3.66 -1.29"], "top_of_the_path": ["V 1.34 0.12 0.96", "Pt -0.73 1.32 0.18", "Se -0.90 3.60 1.32", "Se -2.73 2.64 -1.28", "Pt 2.72 -4.69 0.07", "Pt 0.29 -1.41 -0.53", "Se 2.86 -2.56 1.50", "Se 0.88 -3.74 -1.36", "Pt 2.85 1.64 -0.09", "Se 4.61 0.55 1.30", "Se 2.62 -0.49 -1.38", "Pt 0.91 4.73 0.00", "Se 2.79 3.68 1.29", "Se 0.89 2.54 -1.27", "Pt 4.54 -1.56 -0.04", "Se 4.55 -3.70 -1.30", "Se 6.43 -0.50 -1.36", "Se 4.83 2.79 -1.44", "Pt -4.52 1.57 0.08", "Se -2.68 0.43 1.40", "Se -4.54 -0.52 -1.31", "Pt -0.93 -4.80 0.00", "Pt -2.77 -1.65 0.06", "Se -0.87 -2.60 1.20", "Se -2.77 -3.73 -1.34"]}, "notes_on_the_results": {"doubts": ["The finer k-mesh moved r²SCAN+rVV10's barrier from 0.84 to 0.58 eV, so it probably depends on the cell's size too."]}, "run_times": ["relaxation with r²SCAN+rVV10 in our DFT code (3 atoms): 9 s on 8 vCPUs (AMD EPYC).", "starting structures, relaxed by the learned potential PET-MAD-S 1.6 (46 atoms): 24 s on 4 vCPUs (AMD EPYC).", "r²SCAN+rVV10 relaxations in our DFT code, with searches for lower electronic states, 32 runs (46 to 47 atoms): 107 to 1,258 s each on 16 vCPUs (AMD EPYC, Intel Xeon).", "a search for resting places and paths, by the learned potential PET-MAD-S 1.6 (47 atoms): 649 s on 8 vCPUs (Intel Xeon).", "r²SCAN+rVV10 climbing elastic band in our DFT code, with a search for lower electronic states at its top, 7 runs (47 atoms): 1,351 to 5,243 s each on 16 vCPUs (AMD EPYC, Intel Xeon).", "single points in our DFT code, with searches for lower electronic states, by r²SCAN+rVV10, rev-vdW-DF2, RPBE, 4 runs (1 to 47 atoms): 317 to 1,669 s each on 16 vCPUs (AMD EPYC, Intel Xeon).", "HSE06+rVV10 single point in our DFT code, started from r²SCAN+rVV10's, with searches for lower electronic states, 2 runs (47 atoms): 30 to 41 s each on one H100.", "single points in our DFT code, with searches for lower electronic states, by r²SCAN+rVV10 (46 atoms): 346 s on 16 vCPUs (AMD EPYC).", "HSE06+rVV10 single point in our DFT code, started from r²SCAN+rVV10's, with searches for lower electronic states, 2 runs (1 to 46 atoms): 17 to 36 s each on one H200.", "r²SCAN+rVV10 relaxation of the solid metal in our DFT code (1 atoms): 28 s on 8 vCPUs (AMD EPYC)."]}